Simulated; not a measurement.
{"formula": "Li7TaO6", "space_group": "R3", "property": "core-level binding energy in X-ray photoemission", "of": {"line": "Ta 4f7/2"}, "method": {"name": "HSE06 without the valence electrons' spin–orbit coupling, with a core electron taken out of one atom in a supercell of 112 atoms, and the valence electrons relaxed (ΔSCF)", "program": "dft", "known_error": "In our tests without moments, this calculation in HSE06 put 15 measured lines of elements past Ti too low by 0.4 to 2.8 eV, so only differences between one element's crystals should be set against measurements."}, "notes": ["The hole leaves the supercell charged. The DFT code adds 0.64 eV for its periodic images, with the electrons' permittivity of 3.2 to 3.3 that it gives in r²SCAN.", "Counted from the valence band's top, an energy tells as much of that top as of the atom's charge, and a spectrum that is counted from the Fermi level would lie higher.", "By the DFT code's own estimate, its PAW data for the atom with the hole could move these energies by up to 0.25 eV.", "The energies are the calculation's own, with no measured line to set their scale. In the supercell, the DFT code's search for a lower state of the electrons was off. Satellites, vibrations and surfaces are left out.", "The remaining notes are on the crystal's structure and ground state.", "In a wide-gap oxide of Ti, V, Nb, Ta, Mo or W, the gap in r²SCAN is typically 0 to 15% below the measured edge of absorption, by our tests."], "structure": {"cell": {"a": 5.516, "c": 14.576}, "sites": [["Li", "3a", 0, 0, 0], ["Li", "9b", 0.0061, 0.3893, 0.4619], ["Li", "9b", 0.0161, 0.729, 0.5641], ["Ta", "3a", 0, 0, 0.3476], ["O", "9b", 0.0487, 0.6766, 0.095], ["O", "9b", 0.0556, 0.3538, 0.9322]], "relaxed_in": "r²SCAN", "starting_structure": "a calculated one from the Materials Project"}, "values": {"binding_energy_from_the_valence_band_top_eV": 22.73, "counted_from": "the valence band's top"}, "ground_state": {"method": "r²SCAN", "program": "dft", "energy_above_hull_meV_per_atom": 35, "magnetic_order": "none"}, "notes_on_the_results": {"notes": ["The same calculation in plain r²SCAN gives 23.86 eV. Part of that difference is the core's own, and alike in all of the element's crystals."]}, "run_times": {"this_property": ["HSE06 single point (14 atoms, 32 k-points): 11 s on 16 vCPUs (AMD EPYC).", "r²SCAN DFPT permittivity and Born charges with their ground state (14 atoms, 4×4×4 k-mesh, 4×4×4 k-mesh for the field's response in a reduced basis): 65 s on 16 vCPUs (Intel Xeon).", "pydefect, image-charge correction: 2 s on 4 vCPUs (AMD EPYC).", "HSE06 ΔSCF core-level binding energy from a ground state and a spin-polarised core-hole run (112 atoms, 4 k-points): 9.0 min on 16 vCPUs (AMD EPYC).", "r²SCAN single point (14 atoms, 32 k-points): 2 s on 4 vCPUs (AMD EPYC).", "r²SCAN ΔSCF core-level binding energy from a ground state and a spin-polarised core-hole run (112 atoms, 4 k-points): 85 s on 16 vCPUs (Intel Xeon).", "Together these used 3.1 vCPU-hours."]}}